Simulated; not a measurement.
{"formula": "BaTi4O9", "space_group": "Pmmn", "property": "surface energy and band edges", "of": {"face": "(0 1 2)", "termination": "O, with Ba (out of BaTi2O) at 0.45 Å, TiO3 at 1.68 Å, Ti at 1.84 Å, O at 2.03 Å, O at 2.14 Å, O at 2.27 Å, O at 2.36 Å, Ti2O (out of BaTi2O) at 2.59 Å and O at 3.09 Å beneath it as cut"}, "method": {"name": "r²SCAN on a slab, with HSE06 for the band edges that are marked so", "program": "dft", "known_error": "In our tests on ten faces, ionisation energies were on average 0.4 eV off in HSE06 and 0.8 in r²SCAN, and up to 1.1 and 1.7 too low (MgO), and seven faces' affinities 0.3 and 0.4 eV off on average, and up to 0.9 and 1.2; the surface energy is untested."}, "notes": ["The band edges are the crystal's own, and leave out the face's states in the gap.", "The cut isn't flat, but goes round some atoms.", "The cut breaks 10.6 Ba–O (3.02 to 3.09 Å) and 8.9 Ti–O (1.91 to 2.30 Å) bonds per nm², for the two new faces together.", "The slab is bare and stoichiometric. A learned potential (PET-OMat) chose its cut and starting positions, from which r²SCAN relaxed it, with its middle held. A reconstruction may have been missed.", "The remaining notes are on the crystal's structure and ground state.", "In a wide-gap oxide of Ti, V, Nb, Ta, Mo or W, the gap in r²SCAN is typically 0 to 15% below the measured edge of absorption, by our tests."], "structure": {"origin_choice": 2, "cell": {"a": 3.786, "b": 14.571, "c": 6.324}, "sites": [["Ba", "2a", 0.25, 0.25, 0.2117], ["Ti", "4e", 0.25, 0.538, 0.695], ["Ti", "4e", 0.25, 0.6284, 0.248], ["O", "2b", 0.25, 0.75, 0.1604], ["O", "4e", 0.25, 0.0104, 0.3485], ["O", "4e", 0.25, 0.0993, 0.7594], ["O", "4e", 0.25, 0.5957, 0.9378], ["O", "4e", 0.25, 0.6511, 0.543]], "relaxed_in": "r²SCAN", "starting_structure": "a calculated one from the Materials Project", "slab": {"atoms": 168, "thickness_A": 18.5, "surface_cell": {"a": 3.79, "b": 29.82, "gamma": 90.0}}}, "values": {"surface_energy_J_per_m2": 0.83, "ionisation_energy_eV": 6.57, "electron_affinity_eV": 3.34, "ionisation_energy_hse06_eV": 7.29, "electron_affinity_hse06_eV": 2.86, "gap_at_face_eV": 2.9, "filled_surface_states_above_valence_top_eV": 0.19, "empty_surface_states_below_conduction_bottom_eV": 0.14, "tensile_surface_stress_averaged_over_directions_N_per_m": 1.7, "outer_atoms_move_out_from_slab_middle_A": {"O": -0.03}}, "ground_state": {"method": "r²SCAN", "program": "dft", "energy_above_hull_meV_per_atom": 9, "magnetic_order": "none"}, "run_times": {"this_property": ["The learned potential PET-OMat, first guess at the structure, which DFT may not use (28 atoms): 11 s on 4 vCPUs (Intel Xeon).", "The learned potential PET-OMat, screening and relaxations of candidate slabs, 3 runs (at most 128 atoms): from 3.0 min (1 face) to 11 min (13 faces) on 16 vCPUs, summing to 20 min.", "r²SCAN relaxation in a fixed cell, 6 runs (cell with vacuum): from 2.5 min (56 atoms, 10 k-points, 7 steps) to 44 min (168 atoms, 5 k-points, 11 steps) on 16 vCPUs (AMD EPYC), summing to 77 min.", "r²SCAN single point, 7 runs (cell with vacuum): from 42 s (56 atoms, 12 k-points) to 7.0 min (168 atoms, 6 k-points) on 16 vCPUs (AMD EPYC), summing to 15 min.", "r²SCAN single point, 5 runs: from 16 s (28 atoms, 48 k-points) to 49 s (56 atoms, 4 k-points, cell with vacuum) on 4 vCPUs (AMD EPYC), summing to 2.6 min.", "r²SCAN single point with band energies, 3 runs (cell with vacuum): from 2.6 min (84 atoms, 12 k-points, bands at 21 k-points) to 17 min (168 atoms, 6 k-points, bands at 15 k-points) on 16 vCPUs, summing to 25 min.", "r²SCAN single point with band energies, 2 runs (28 atoms, bands at 1 k-point): 13 s (18 k-points) and 18 s (24 k-points) on 4 vCPUs (AMD EPYC).", "HSE06 single point with band energies (28 atoms, 18 k-points, bands at 3 k-points): 2.9 min on 16 vCPUs (Intel Xeon).", "HSE06 single point, 2 runs (56 atoms, 4 k-points, cell with vacuum): 6.3 to 23 min each on 16 vCPUs (AMD EPYC).", "HSE06 single point (112 atoms, 4 k-points, cell with vacuum): 28 min on 32 vCPUs (AMD EPYC).", "Together these used 61 vCPU-hours.", "These runs were for 3 cuts of its faces together."]}}